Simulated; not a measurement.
{"formula": "Cs2KHTe", "space_group": "P4/mmm", "property": "relaxed structure and formation energy", "method": {"name": "r²SCAN+rVV10", "program": "dft"}, "notes": ["A learned potential took the relaxation's first steps, and DFT finished it. No distortion of lower symmetry was looked for, except any that an order of spins or orbitals brings, so the crystal may be unstable against one.", "The values with spin–orbit coupling rest on a further run, with no atom moved. All the others leave it out.", "The hull is built from a list of measured and predicted phases of these elements, in the same method. Most of those were relaxed by a learned potential and then loosely by DFT, which in a few left the potential's cell as it was.", "The formation energy leaves out zero-point energy, which matters with so much hydrogen.", "The formation energy is relative to bcc Cs, bcc K, H₂ molecules and trigonal Te.", "Our list of phases has no other structure of this formula, so none was compared.", "The gap in r²SCAN+rVV10 is typically 20 to 30% too narrow, by our tests.", "With spin–orbit coupling a gap in r²SCAN+rVV10 is usually too narrow, so it needn't be nearer the real one than the gap without."], "values": {"formation_energy_eV_per_atom": -0.856, "energy_above_hull_meV_per_atom": 45, "cohesive_energy_eV_per_atom": 2.32, "band_gap_eV": 1.99, "gap_is_direct": false, "least_direct_gap_eV": 2.18, "density_g_per_cm3": 3.9, "volume_Å3_per_atom": 36.93, "magnetic_order": "none", "formation_energy_with_spin_orbit_eV_per_atom": -0.853, "band_gap_with_spin_orbit_eV": 1.82, "least_direct_gap_with_spin_orbit_eV": 2.08, "dimensions_of_bonding": 3, "is_polar": false, "nearest_neighbours_Å": {"K–H": 2.75, "Cs–H": 2.89, "Cs–Te": 4.0}, "neighbours": {"Cs": "2 H at 2.89 Å (180° apart), 4 K at 4.00 Å and 4 Te at 4.00 Å [CsH₂Te₄ octahedron]", "K": "2 H at 2.75 Å (180° apart), 8 Cs at 4.00 Å and 4 Te at 4.09 Å [KH₂Te₄ octahedron]", "H": "2 K at 2.75 Å and 4 Cs at 2.89 Å", "Te": "8 Cs at 4.00 Å and 4 K at 4.09 Å"}, "lowest_mixture_of_other_formulas": [{"formula": "Cs3HTe", "space_group": "P6_3/mmc", "share_of_atoms": 0.667, "formation_energy_eV_per_atom": -0.909, "structure_is_from": "Alexandria"}, {"formula": "K3HTe", "space_group": "Pm-3m", "share_of_atoms": 0.333, "formation_energy_eV_per_atom": -0.884, "structure_is_from": "Alexandria"}], "energy_above_that_mixture_meV_per_atom": 45}, "structure": {"cell": {"a": 5.789, "c": 5.509}, "sites": [["Cs", "2e", 0, 0.5, 0.5], ["K", "1a", 0, 0, 0], ["H", "1b", 0, 0, 0.5], ["Te", "1c", 0.5, 0.5, 0]], "relaxed_in": "r²SCAN+rVV10", "before_relaxation": {"source": "a calculated one from the Alexandria database", "space_group": "P4/mmm", "cell": {"a": 5.92, "c": 5.566}, "sites": [["Cs", "2e", 0, 0.5, 0.5], ["K", "1a", 0, 0, 0], ["H", "1b", 0, 0, 0.5], ["Te", "1c", 0.5, 0.5, 0]]}}, "notes_on_the_results": {"notes": ["No moments survive from a start with parallel spins.", "The band gap is indirect, from Γ to A. The least direct gap lies at A."], "on_the_method": {"known_error": "On compounds with a large volume per atom in our tests, it missed measured formation enthalpies by 0.06 eV per atom and volumes by 1.7% on average. Its competing phases and elements may have used any of our builds. Put on one zero, their energies agreed within 0.13 meV per atom in nine of ten, but about one magnetic run in fifty ended in another state."}}, "run_times": {"relaxation_and_ground_state": ["The learned potential PET-MAD, first guess at the structure, which DFT may not use (5 atoms): 12 s on 4 vCPUs (AMD EPYC).", "r²SCAN+rVV10 single point, 2 runs (5 atoms): 8 s (36 k-points) and 12 s (48 k-points, spin-polarised) on 4 vCPUs (Intel Xeon).", "r²SCAN+rVV10 relaxation, 2 runs (5 atoms): 13 s (48 k-points, 5 steps) and 16 s (200 k-points, 3 steps) on 4 vCPUs (Intel Xeon).", "r²SCAN+rVV10 single point with band energies, 2 runs (5 atoms, 48 k-points): 7 s (bands at 6 k-points) and 13 s (bands at 43 k-points) on 4 vCPUs (Intel Xeon).", "r²SCAN+rVV10+SOC single point with band energies (5 atoms, 36 k-points, bands at 10 k-points): 15 s on 4 vCPUs (Intel Xeon).", "r²SCAN+rVV10+SOC single point with band energies (5 atoms, 36 k-points, with a search for the band edges over many further k-points): 7 s on 16 vCPUs (Intel Xeon).", "Together these used 8.3 vCPU-minutes."]}}